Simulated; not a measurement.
{"formula": "Sr2CeHfAs4", "space_group": "P2/m", "property": "electric field gradients and quadrupole couplings", "method": {"name": "r²SCAN+rVV10", "program": "dft", "known_error": "In our tests on 74 crystals, 83 quadrupole couplings of various elements lay typically 10% from the measured ones, and within 25% four times in five, though small ones can be far off."}, "notes": ["The gradients are for atoms at rest. Vzz is the tensor's principal value of largest size. A coupling is the size of eQVzz/h, for the isotope's tabulated quadrupole moment Q (Stone, IAEA, INDC(NDS)-0833, 2021). A site's number counts its element's sites in the structure's order.", "Spin–orbit coupling is left out, which can move the gradients at and beside Ce and Hf. In our tests it moved some heavy elements' by next to nothing, and Bi's in Bi₂Se₃ by over half.", "The remaining notes are on the crystal's structure and ground state.", "r²SCAN leaves the 4f electron of trivalent Ce at the Fermi level, which can make an insulator a metal. A partly filled 4f shell has several states in r²SCAN, and a calculation can end in one that is up to 0.1 eV per atom above the lowest."], "caution": "The crystal's structure or ground state is in some doubt; see the notes after the results.", "values": {"sites": {"Sr1": {"Vzz_1e21_V_per_m2": -1.5, "asymmetry": 0.44, "isotope": "87Sr", "quadrupole_coupling_size_MHz": 11.0, "highest_NQR_line_MHz": 1.81}, "Sr2": {"Vzz_1e21_V_per_m2": -1.85, "asymmetry": 0.38, "isotope": "87Sr", "quadrupole_coupling_size_MHz": 13.6, "highest_NQR_line_MHz": 2.24}, "Ce": {"Vzz_1e21_V_per_m2": null}, "Hf": {"Vzz_1e21_V_per_m2": -4.91, "asymmetry": 0.05, "isotope": "177Hf", "quadrupole_coupling_size_MHz": 400, "highest_NQR_line_MHz": 85.8}, "As1": {"Vzz_1e21_V_per_m2": 2.7, "asymmetry": 0.59, "Vzz_axis": "towards a neighbouring Hf", "isotope": "75As", "quadrupole_coupling_size_MHz": 20.3, "highest_NQR_line_MHz": 10.7}, "As2": {"Vzz_1e21_V_per_m2": -3.12, "asymmetry": 0.45, "Vzz_axis": "along its bonds to Ce and Sr", "isotope": "75As", "quadrupole_coupling_size_MHz": 23.5, "highest_NQR_line_MHz": 12.1}}}, "structure": {"cell": {"a": 7.192, "b": 4.154, "c": 7.438, "beta": 108.63}, "sites": [["Sr", "1a", 0, 0, 0], ["Sr", "1e", 0.5, 0.5, 0], ["Ce", "1f", 0, 0.5, 0.5], ["Hf", "1g", 0.5, 0, 0.5], ["As", "2m", 0.253, 0, 0.7173], ["As", "2n", 0.2742, 0.5, 0.2873]], "relaxed_in": "r²SCAN+rVV10", "starting_structure": "a calculated one from the Alexandria database"}, "ground_state": {"method": "r²SCAN+rVV10", "program": "dft", "energy_above_hull_meV_per_atom": 14, "magnetic_order": "none"}, "notes_on_the_results": {"notes": ["In 10²¹ V/m², Vzz comes out as +3.2 (asymmetry 0.14) at Ce. That isn't given as a value, since the f shell may be partly filled, and this calculation can't be relied on for which of its orbitals are filled.", "By Löwdin's projections, As1's p orbital along the axis of Vzz holds 1.32 electrons, and the two across it 1.29 each on average; As2's p orbital along the axis of Vzz holds 1.29 electrons, and the two across it 1.32 each on average. These counts move charge from anions to cations, so they compare only between sites with like neighbours, and to about 0.03 electron. In our tests an imbalance of under 0.2 electron followed the gradient poorly.", "The remaining notes are on the crystal's structure and ground state.", "In r²SCAN+rVV10, a gap as narrow as this crystal's is often half the real one, or less.", "Its Ce comes out tetravalent, with no moment, which is doubtful in a compound without N, O, F or Cl: in our tests Ce was trivalent in all 30 such compounds that had a gap and a measured structure, though most of their formulas ask for that. So the real crystal, if it exists, may have moments on Ce, and then a narrower gap or none, whatever the method's usual error."]}, "run_times": {"this_property": ["r²SCAN+rVV10 single point with electric field gradients (8 atoms, 200 k-points): 35 s on 4 vCPUs (Intel Xeon).", "r²SCAN+rVV10 single point (8 atoms, 200 k-points): 43 s on 4 vCPUs (Intel Xeon).", "Together these used 5.2 vCPU-minutes."]}}